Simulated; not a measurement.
{"formula": "Ag2AuF6", "space_group": "P2_1/c", "property": "electric field gradients and quadrupole couplings", "method": {"name": "r²SCAN", "program": "dft", "known_error": "These runs use the DFT code's usual PAW data, as the ground state did."}, "notes": ["The gradients are for atoms at rest. Vzz is the tensor's principal value of largest size. A coupling is the size of eQVzz/h, for the isotope's tabulated quadrupole moment Q (Stone, IAEA, INDC(NDS)-0833, 2021). A site's number counts its element's sites in the structure's order.", "Spin–orbit coupling is left out, which can move the gradients at and beside Au. In our tests it moved some heavy elements' by next to nothing, and Bi's in Bi₂Se₃ by over half.", "The gradients are those of the magnetic state, whose order, uneven filling of the orbitals or slight distortion can give a site a gradient or an asymmetry that the structure's symmetry forbids. Where it makes a site's atoms differ, the largest is given. An NQR line leaves out the hyperfine field of that order, which would split it.", "The remaining notes are on the crystal's structure and ground state.", "Without a U, r²SCAN can turn an insulating oxide or halide with moments into a metal.", "r²SCAN can give a metal moments that are too large, or that the real one lacks, and can choose the wrong order."], "caution": "Some of these results are doubtful; see the notes after them.", "structure": {"cell": {"a": 6.585, "b": 6.96, "c": 6.498, "beta": 114.92}, "sites": [["Ag", "4e", 0.3605, 0.0683, 0.6674], ["Au", "2a", 0, 0, 0], ["F", "4e", 0.0001, 0.2212, 0.4792], ["F", "4e", 0.2704, 0.5222, 0.4498], ["F", "4e", 0.42, 0.1545, 0.3769]], "relaxed_in": "r²SCAN", "starting_structure": "a calculated one from the Alexandria database"}, "values": {"sites": {"Ag": {"Vzz_1e21_V_per_m2": 9.26, "asymmetry": 0.38}, "Au": {"Vzz_1e21_V_per_m2": -16.5, "asymmetry": 0.33, "Vzz_axis": "at 86° to its shortest bond (to F)", "isotope": "197Au", "quadrupole_coupling_size_MHz": 218, "highest_NQR_line_MHz": 111}, "F1": {"Vzz_1e21_V_per_m2": 22.0, "asymmetry": 0.19}, "F2": {"Vzz_1e21_V_per_m2": 22.3, "asymmetry": 0.28}, "F3": {"Vzz_1e21_V_per_m2": -9.55, "asymmetry": 0.96}}}, "ground_state": {"method": "r²SCAN", "program": "dft", "energy_above_hull_meV_per_atom": 62, "magnetic_order": "ferromagnetic", "kind_of_order_is_decided_in_this_method": false}, "notes_on_the_results": {"notes": ["By Löwdin's projections in the DFT code, Au's d orbitals hold 8.85 electrons, and dxy + dx²−y² − (dxz + dyz)/2 − dz² is −0.86, with z along the axis of Vzz. These counts move charge from anions to cations, so they compare only between sites with like neighbours, and to about 0.03 electron. A positive imbalance makes Vzz more positive, but uneven p orbitals, which aren't counted, often outweigh it.", "The gradient at Au is less sure than the known error says. Those of linear gold(I) were 11 to 38% too small, and those of square-planar gold(III) up to 1.9 mm/s off, most of all where the measured one is near zero.", "At Ag, F1, F2 and F3, a coarser mesh of k-points may change the gradient by up to a quarter, or by 0.04 × 10²¹ V/m² where it is small.", "Where the asymmetry is near 1, Vzz's sign and axis say little.", "The remaining notes are on the crystal's structure and ground state.", "The magnetic order is undecided, since the lowest states are too close to rank with confidence."]}, "run_times": {"this_property": ["r²SCAN single point with electric field gradients (18 atoms, 720 k-points, spin-polarised): 3.0 min on 16 vCPUs (Intel Xeon).", "r²SCAN single point with electric field gradients on a coarser k-mesh as a check (18 atoms, 336 k-points, spin-polarised): 89 s on 16 vCPUs (Intel Xeon).", "r²SCAN single point (18 atoms, 384 k-points, spin-polarised): 1.7 min on 16 vCPUs (AMD EPYC).", "Together these used 98 vCPU-minutes."]}}